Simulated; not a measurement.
{"formula": "PdIrTe3", "space_group": "Cmc2_1", "property": "Bader charges", "method": {"name": "r²SCAN, with Bader's analysis of the density", "program": "our DFT code", "known_error": "In our tests on over 100 crystals, our DFT code's and VASP's mean charges of an element differed by 0.01 e in the median, and by about 0.3 e at most, in perchlorates, where our DFT code's match a calculation with all the electrons."}, "notes": ["Sites are numbered by element in the order of the structure's list, and are given only where an element's atoms differ by 0.05 e or more.", "A Bader charge is not an oxidation state: in a salt it's usually smaller, and in an alloy it also counts how the atoms share the space.", "Our own script averages the atoms' charges, and gives any maximum of the density on a bond between two like atoms of a non-metal or metalloid to those atoms.", "Electrons between the atoms, as in an electride, count as an atom's unless the density has a maximum there.", "The values leave out spin–orbit coupling."], "structure": {"cell": {"a": 4.052, "b": 21.007, "c": 5.511}, "sites": [["Pd", "4a", 0, 0.0184, 0], ["Ir", "4a", 0, 0.3249, 0.0086], ["Te", "4a", 0, 0.1294, 0.2441], ["Te", "4a", 0, 0.2119, 0.7956], ["Te", "4a", 0, 0.444, 0.1996]], "relaxed_in": "r²SCAN", "starting_structure": "a calculated one from the Alexandria database"}, "values": {"mean_charges_e": {"Pd": -0.14, "Ir": -0.4, "Te": 0.18}, "charges_of_unlike_sites_e": {"Te1": 0.23, "Te2": 0.2, "Te3": 0.11}, "mean_basin_volumes_Å3": {"Pd": 18.2, "Ir": 20.9, "Te": 26.1}}, "ground_state": {"method": "r²SCAN", "program": "our DFT code", "energy_above_hull_meV_per_atom": 42, "magnetic_order": "none"}, "run_times": {"this_property": ["Our DFT code, r²SCAN single point with Bader charges (10 atoms, 384 k-points): 66 s on 4 vCPUs (AMD EPYC)."]}}